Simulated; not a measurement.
{"formula": "ZnInSb2", "space_group": "I-42d", "property": "Bader charges", "method": {"name": "r²SCAN+rVV10, with Bader's analysis of the density", "program": "our DFT code", "known_error": "In our tests on over 100 crystals, our DFT code's and VASP's mean charges of an element differed by 0.01 e in the median, and by about 0.3 e at most, in perchlorates, where our DFT code's match a calculation with all the electrons."}, "notes": ["A Bader charge is not an oxidation state: in a salt it's usually smaller, and in an alloy it also counts how the atoms share the space.", "Our own script averages the atoms' charges, and gives any maximum of the density on a bond between two like atoms of a non-metal or metalloid to those atoms.", "Electrons between the atoms, as in an electride, count as an atom's unless the density has a maximum there.", "The values leave out spin–orbit coupling."], "structure": {"cell": {"a": 6.223, "c": 12.675}, "sites": [["Zn", "4a", 0, 0, 0], ["In", "4b", 0, 0, 0.5], ["Sb", "8d", 0.2214, 0.25, 0.125]], "relaxed_in": "r²SCAN+rVV10", "starting_structure": "a calculated one from the Alexandria database"}, "values": {"mean_charges_e": {"Zn": 0.26, "In": 0.46, "Sb": -0.36}, "mean_basin_volumes_Å3": {"Zn": 19.1, "In": 27.4, "Sb": 38.1}}, "ground_state": {"method": "r²SCAN+rVV10", "program": "our DFT code", "energy_above_hull_meV_per_atom": 92, "magnetic_order": "none"}, "run_times": {"this_property": ["Our DFT code, r²SCAN+rVV10 single point with Bader charges (8 atoms, 392 k-points): 68 s on 4 vCPUs (Intel Xeon)."]}}